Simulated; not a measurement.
{"formula": "Rb2MgU2S6", "space_group": "C2/m", "property": "electric field gradients and quadrupole couplings", "method": {"name": "r²SCAN+rVV10", "program": "dft", "known_error": "In our tests on 74 crystals, none a known magnet or with a U, 83 quadrupole couplings lay typically 10% from the measured ones, but small ones can be far off, and in four salts with nearly degenerate d orbitals Fe's Mössbauer splittings were mostly 1.6 to 3 times too large."}, "notes": ["The gradients are for atoms at rest. Vzz is the tensor's principal value of largest size. A coupling is the size of eQVzz/h, for the isotope's tabulated quadrupole moment Q (Stone, IAEA, INDC(NDS)-0833, 2021). A site's number counts its element's sites in the structure's order.", "Spin–orbit coupling is left out, which can move the gradients at and beside U. In our tests it moved some heavy elements' by next to nothing, and Bi's in Bi₂Se₃ by over half.", "The gradients are those of the magnetic state, whose order, uneven filling of the orbitals or slight distortion can give a site a gradient or an asymmetry that the structure's symmetry forbids. Where it makes a site's atoms differ, the largest is given. An NQR line leaves out the hyperfine field of that order, which would split it.", "The remaining notes are on the crystal's structure and ground state.", "A partly filled 5f shell has several states in r²SCAN, and a calculation can end in one that is up to 0.1 eV per atom above the lowest, with another gap and another ranking of the magnetic orders.", "The ground state's moments on uranium are the spins alone, without the orbital moments that spin–orbit coupling brings. The real moments on uranium, and their order, may be quite different, or they may vanish.", "r²SCAN puts the filled 5f levels of uranium too high and the empty ones too low, which can close a gap, and then makes its magnetic order unreliable.", "r²SCAN+rVV10 can give a metal moments that are too large, or that the real one lacks, and can choose the wrong order."], "caution": "Some of these results are doubtful; see the notes after them.", "values": {"sites": {"Rb": {"Vzz_1e21_V_per_m2": -6.2, "asymmetry": 0.09, "isotope": "87Rb", "quadrupole_coupling_size_MHz": 20.0, "highest_NQR_line_MHz": 10.0}, "Mg": {"Vzz_1e21_V_per_m2": -0.46, "asymmetry": 0.48, "Vzz_axis": "towards a neighbouring S", "isotope": "25Mg", "quadrupole_coupling_size_MHz": 2.24, "highest_NQR_line_MHz": 0.644}, "U": {"Vzz_1e21_V_per_m2": null}, "S1": {"Vzz_1e21_V_per_m2": 1.68, "asymmetry": 0.07, "isotope": "33S", "quadrupole_coupling_size_MHz": 2.83, "highest_NQR_line_MHz": 1.41}, "S2": {"Vzz_1e21_V_per_m2": 1.77, "asymmetry": 0.47, "isotope": "33S", "quadrupole_coupling_size_MHz": 2.97, "highest_NQR_line_MHz": 1.54}}}, "structure": {"cell": {"a": 6.844, "b": 11.862, "c": 8.067, "beta": 106.15}, "sites": [["Rb", "4g", 0, 0.1636, 0], ["Mg", "2c", 0, 0, 0.5], ["U", "4h", 0, 0.3342, 0.5], ["S", "4i", 0.2669, 0, 0.3168], ["S", "8j", 0.2275, 0.1677, 0.6876]], "relaxed_in": "r²SCAN+rVV10", "starting_structure": "a calculated one from the Alexandria database"}, "ground_state": {"method": "r²SCAN+rVV10", "program": "dft", "energy_above_hull_meV_per_atom": 26, "magnetic_order": "ferromagnetic", "kind_of_order_is_decided_in_this_method": false}, "notes_on_the_results": {"notes": ["In 10²¹ V/m², Vzz comes out as +13.7 (asymmetry 0.06) at U. That isn't given as a value, since the f shell may be partly filled, and this calculation can't be relied on for which of its orbitals are filled.", "At Rb, S1 and S2, a coarser mesh of k-points may change the gradient by up to a quarter, or by 0.04 × 10²¹ V/m² where it is small.", "The remaining notes are on the crystal's structure and ground state.", "The magnetic order is undecided, since the lowest states are too close to rank with confidence.", "The ground state's bands, in r²SCAN+rVV10, touch or overlap only slightly, and that functional can close a real gap."]}, "run_times": {"this_property": ["r²SCAN+rVV10 single point with electric field gradients, 2 runs (11 atoms, spin-polarised): 88 s (360 k-points) and 2.7 min (640 k-points) on 16 vCPUs (Intel Xeon)."]}}